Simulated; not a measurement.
{"what": "The passage of one Zr atom through monolayer 1H-MoTe₂ with O in place of one Te of the upper face.", "series": ["Metals through monolayer 1H-MoTe₂ with O in place of one Te of the upper face (the metal changes)", "Zr through openings in monolayer 1H-MoTe₂ (the opening changes)", "Zr through sheets with O in place of one chalcogen of the upper face (the sheet changes)"], "method": "Plane-wave PAW DFT in our DFT code, with a smooth cutoff about 540 eV, Gaussian smearing of 0.01 eV, a dipole correction and a search for lower electronic states at each minimum and top. Structures, and every value that names no other method, are from r²SCAN+rVV10 on Γ alone, at its own lattice constant. The values of HSE06+rVV10, rev-vdW-DF2, RPBE are single points at those structures, and not their own minima or saddles. HSE06's rVV10 has our DFT code's own fitted damping. RPBE has no dispersion. Each value under energies includes the change that r²SCAN+rVV10 gave on a Γ-centred 3×3 k-mesh. The periodic cell is neutral, with one guest, and the sheet free-standing, with no substrate, metal film or field. Energies are static, with no zero-point or thermal terms, and with collinear spin and no spin–orbit coupling.", "search": "The learned potential PET-MAD-S 1.6 proposed the structures: it dropped the atom on up to ten spots of each face (or of one, where they're alike) and put it at 16 random places in the sheet, all within 2.6 Å of the defect's middle, and relaxed 14 ways through, of which 1 had its minima relaxed in DFT. The minima and tops given here were then relaxed in r²SCAN+rVV10, with every atom free and the cell fixed, the tops by a climbing elastic band. The atom was also dropped into the widest channel in r²SCAN+rVV10 itself. The path is the lowest over all those hops, which may be joined through copies by symmetry. Hops that looked far lower than the highest weren't climbed. No search was made for a path on which one of the sheet's atoms goes on in the guest's place, so a lower route may exist.", "lab_check": "The barriers are unchecked, as we found no measured one for a metal's passage through a known opening. Against related measurements, mostly on supported sheets or bulk crystals, r²SCAN+rVV10 missed two of our marks. Taking a top under the free atom's energy plus 0.3 eV as passable, it gave 4 of 5 reported outcomes (3 of them inferred with DFT's help), but not the only one that was blocked, Au at bilayer silica. For K on graphene it gave a binding 46% (0.46 eV) stronger, and a height just over 7% lower, than those on graphite, against marks of 25% and 7%. It met our marks on 6 bond lengths in graphene's holes (1.2% off on average; 4 are EXAFS fits of N-doped carbon powders) and on adatoms' sites and magnetism (5 of 6 right, but not Co's site).", "known_errors": "The search can miss a lower path or minimum. A second one, with other random starts and twice the effort, moved 5 of 58 random cases' barriers by over 0.1 eV: one down by 0.4 eV (53%), and four up by 8 to 14%. Another learned potential led DFT to a barrier over 0.1 eV lower in 2 of 27 (by 4 to 5%), and to such a deeper minimum in 1 of 28 (by 7% of its binding). Cells about twice as large moved 10 barriers by 0.05 eV on average (1.5% of their mean, but 45% of the smallest), and their binding energies by up to 7%, though the cases that depend most on the k-mesh weren't among them. In 4 cases VASP, on the same structures, differed by up to 0.02 eV in the barrier (at most 8%) and up to 0.13 eV in the binding energy (29% of that one).", "definitions": "A minimum counts if the guest has pulled none of the sheet's atoms from its place and lies within 3.4 Å of the defect's axis, or else only where no other was found. A landing is the lowest such one that an atom dropped from that side relaxed into, which can lie within the sheet, or at which the proposed paths stopped at over 2.3 Å from the middle on that side, if the way from there has the same top. A barrier is the path's top over that landing, so it leaves out the energy to get away again afterwards. The binding energy is the free atom's and the empty sheet's, less that of the deepest minimum that counts, which needn't lie on the path. A height is over the sheet's middle plane, as that lies about the atom. The solid metal is hcp Zr.", "empty_sheet": {"cell": "Mo21O1Te41", "unstrained_lattice_constant_A": 3.54, "faces_are_alike": false, "widest_straight_channel_radius_to_the_nuclei_A": 1.92, "cell_moment_muB": {"r²SCAN+rVV10": 0.0, "HSE06+rVV10": 0.0, "rev-vdW-DF2": 0.0, "RPBE": 0.0}, "highest_filled_and_lowest_empty_level_from_the_upper_vacuum_eV": {"r²SCAN+rVV10": [-5.13, -4.0], "HSE06+rVV10": [-5.37, -3.89]}, "about": "This is the lowest form that was found from starts near the plain cut. One whose atoms have hopped to other sites could be lower.", "largest_move_as_the_opening_relaxed_A": 0.35}, "free_atom_moment_muB": {"r²SCAN+rVV10": 4.0, "HSE06+rVV10": 4.0, "rev-vdW-DF2": 2.0, "RPBE": 2.0}, "outcome": "A trap lies on the path, out of which the atom has to climb about 4.3 eV in r²SCAN+rVV10, more than the barrier from above. On the way from below the atom meets a trap, out of which it has to climb about 2.3 eV in r²SCAN+rVV10, more than the barrier from that side. In r²SCAN+rVV10 the cell's moment is 2 μB at the upper landing and 0 at the top, so the barrier assumes that the spin changes freely on the way. In its deepest minimum the guest has taken the site of one Mo, which it has pushed 2.2 Å away. That minimum still counts, as that atom keeps at least half of its bonds.", "energies": {"barrier_from_above_eV": {"r²SCAN+rVV10": 2.25, "HSE06+rVV10": 2.47, "rev-vdW-DF2": 2.13, "RPBE": 1.89}, "barrier_from_below_eV": {"r²SCAN+rVV10": 0.38, "HSE06+rVV10": 0.4, "rev-vdW-DF2": 0.08, "RPBE": 0.21}, "binding_energy_eV": {"r²SCAN+rVV10": 6.29, "HSE06+rVV10": 7.33, "rev-vdW-DF2": 6.45, "RPBE": 5.46}, "top_over_the_free_atom_eV": {"r²SCAN+rVV10": -2.02, "HSE06+rVV10": -2.46, "rev-vdW-DF2": -2.33, "RPBE": -1.6}, "top_over_the_deepest_minimum_eV": {"r²SCAN+rVV10": 4.27, "HSE06+rVV10": 4.87, "rev-vdW-DF2": 4.13, "RPBE": 3.86}, "deepest_minimum_over_the_solid_metal_eV": {"r²SCAN+rVV10": -0.34}, "top_over_the_solid_metal_eV": {"r²SCAN+rVV10": 3.93}, "deepest_minimum_over_an_adatom_on_the_perfect_sheet_eV": {"r²SCAN+rVV10": -4.05, "HSE06+rVV10": -4.75, "rev-vdW-DF2": -4.06, "RPBE": -3.69}, "top_over_an_adatom_on_the_perfect_sheet_eV": {"r²SCAN+rVV10": 0.22, "HSE06+rVV10": 0.12, "rev-vdW-DF2": 0.07, "RPBE": 0.17}}, "agreement": {"barrier_from_above": "The 4 functionals span 0.58 eV (26% of r²SCAN+rVV10's value), and agree on the sign.", "binding_energy": "The 4 functionals span 1.87 eV (30% of r²SCAN+rVV10's value), and agree on the sign.", "top_over_the_free_atom": "The 4 functionals span 0.86 eV (43% of r²SCAN+rVV10's value), and agree on the sign."}, "landing_from_above": {"height_A": 2.2, "nearest_neighbours_A": {"O": [2.05], "Mo": [2.66, 2.98], "Te": [2.74, 2.83, 3.1]}, "guest_hirshfeld_moment_muB": 0.16, "guest_bader_charge_e": 1.51, "sheet_bonds_opened": ["Mo–Te from 2.76 to 3.88 Å"], "largest_move_of_a_sheet_atom_A": 0.77, "cell_moment_muB": {"r²SCAN+rVV10": 2.0, "HSE06+rVV10": 2.0, "rev-vdW-DF2": 0.0, "RPBE": 0.0}, "about_the_moments": "On the finer k-mesh r²SCAN+rVV10 gives the cell 0.0 μB, so these moments, and the splitting of any levels, come partly from the coarser one.", "highest_filled_and_lowest_empty_level_from_the_upper_vacuum_eV": {"r²SCAN+rVV10": [-4.28, -3.88], "HSE06+rVV10": [-4.68, -3.83]}}, "landing_from_below": {"height_A": -3.52, "nearest_neighbours_A": {"Te": [2.77, 2.78, 2.82]}, "guest_hirshfeld_moment_muB": 1.85, "guest_bader_charge_e": 1.02, "largest_move_of_a_sheet_atom_A": 0.25, "cell_moment_muB": {"r²SCAN+rVV10": 4.0, "HSE06+rVV10": 4.0, "rev-vdW-DF2": 4.0, "RPBE": 4.0}, "highest_filled_and_lowest_empty_level_from_the_upper_vacuum_eV": {"r²SCAN+rVV10": [-4.43, -4.05], "HSE06+rVV10": [-4.67, -3.92]}}, "deepest_minimum": {"height_A": 0.01, "nearest_neighbours_A": {"O": [2.03], "Mo": [2.67, 3.0, 3.01], "Te": [2.76, 3.04, 3.04, 3.15, 3.15]}, "guest_hirshfeld_moment_muB": 0.0, "guest_bader_charge_e": 1.69, "sheet_bonds_opened": ["Mo–O from 2.06 to 4.51 Å", "Mo–Te from 2.74 to 4.93 Å"], "sheet_bonds_made": ["Mo–Mo from 3.70 to 2.51 Å", "Mo–Mo from 3.70 to 2.51 Å", "Mo–Te from 4.71 to 2.75 Å", "Mo–Te from 4.63 to 2.74 Å"], "largest_move_of_a_sheet_atom_A": 2.21, "cell_moment_muB": {"r²SCAN+rVV10": 0.0, "HSE06+rVV10": 0.0, "rev-vdW-DF2": 0.0, "RPBE": 0.0}, "highest_filled_and_lowest_empty_level_from_the_upper_vacuum_eV": {"r²SCAN+rVV10": [-4.83, -4.0], "HSE06+rVV10": [-5.19, -3.9]}}, "top_of_the_path": {"height_A": -2.8, "nearest_neighbours_A": {"Te": [2.65, 2.72, 2.72], "Mo": [2.83]}, "guest_hirshfeld_moment_muB": 0.71, "guest_bader_charge_e": 1.2, "sheet_bonds_opened": ["Mo–Te from 2.74 to 3.60 Å"], "largest_move_of_a_sheet_atom_A": 0.96, "cell_moment_muB": {"r²SCAN+rVV10": 0.0, "HSE06+rVV10": 0.0, "rev-vdW-DF2": 0.0, "RPBE": 0.0}, "about_the_moments": "On the finer k-mesh r²SCAN+rVV10 gives the cell 2.0 μB, so these moments, and the splitting of any levels, come partly from the coarser one.", "highest_filled_and_lowest_empty_level_from_the_upper_vacuum_eV": {"r²SCAN+rVV10": [-4.42, -4.09], "HSE06+rVV10": [-4.81, -3.98]}, "energy_of_bending_the_sheet_alone_eV": 2.19}, "path": {"about": "From above to below, in r²SCAN+rVV10, without the finer mesh. Energies count from the landing from above, and the images' include the smearing's entropy.", "steps": [{"minimum_eV": 0.0, "height_A": 2.2, "nearest_neighbours_A": {"O": [2.05], "Mo": [2.66, 2.98], "Te": [2.74, 2.83, 3.1]}}, {"hop": "climbed", "top_eV": 0.21, "images_height_A": [2.2, 2.33, 2.4, 2.3, 2.25], "images_eV": [0.0, 0.13, 0.21, 0.12, 0.11], "images_cell_moment_muB": [2.0, 0.0, 0.0, 0.0, 0.0]}, {"minimum_eV": 0.11, "height_A": 2.25, "nearest_neighbours_A": {"O": [2.04], "Mo": [2.66, 2.8], "Te": [2.75, 2.92, 3.17]}}, {"hop": "not climbed, as it looked far lower than the highest"}, {"minimum_eV": -2.05, "height_A": 0.01, "nearest_neighbours_A": {"O": [2.03], "Mo": [2.67, 3.0, 3.01], "Te": [2.76, 3.04, 3.04, 3.15, 3.15]}}, {"hop": "climbed", "top_eV": 0.68, "images_height_A": [0.01, -0.25, -0.73, -1.07, -1.23, -1.44, -1.59, -1.66, -1.64], "images_eV": [-2.05, -1.56, -0.54, -0.3, 0.64, 0.68, 0.47, 0.28, 0.27], "images_cell_moment_muB": [0.0, 0.0, 0.0, 0.0, 0.0, 0.0, 0.0, 0.0, 0.0]}, {"minimum_eV": 0.27, "height_A": -1.64, "nearest_neighbours_A": {"O": [2.41], "Te": [2.64, 3.22, 3.24], "Mo": [2.8, 2.89, 2.9]}}, {"hop": "climbed", "top_eV": 2.29, "images_height_A": [-1.64, -1.68, -2.32, -2.31, -2.35, -2.58, -2.64, -2.8, -3.52], "images_eV": [0.27, 0.28, 0.13, 0.18, 0.47, 1.61, 2.24, 2.29, 1.9], "images_cell_moment_muB": [0.0, 0.0, 0.0, 0.0, 0.0, 0.0, 0.0, 0.0, 4.0], "its_dips_relaxed": [{"minimum_eV": 0.13, "height_A": -2.32, "nearest_neighbours_A": {"Te": [2.62, 2.98, 2.99], "Mo": [2.81, 2.83, 3.26]}}]}, {"minimum_eV": 1.9, "height_A": -3.52, "nearest_neighbours_A": {"Te": [2.77, 2.78, 2.82]}}], "crosses_this_far_from_the_axis_A": 1.4}, "structures": {"about": "Cartesian positions in Å, from r²SCAN+rVV10, of the guest and of 24 of the sheet's atoms about its way.", "cell": [[15.928, 3.065, 0.0], [-10.619, 12.261, 0.0], [0.0, 0.0, 18.0]], "empty": ["Mo -1.58 0.92 -0.10", "O 0.00 0.00 0.85", "Te 0.00 0.00 -2.14", "Te -1.72 2.95 1.76", "Te -1.78 3.04 -1.80", "Mo 3.52 -2.03 -0.02", "Mo 1.58 0.91 -0.10", "Te 3.41 0.01 1.76", "Te 3.52 0.02 -1.80", "Mo 0.00 4.06 -0.02", "Te 1.72 2.94 1.76", "Te 1.78 3.03 -1.80", "Mo 5.28 1.04 0.02", "Mo 3.54 4.05 0.02", "Te 5.30 3.05 1.84", "Te 5.32 3.07 -1.77", "Mo -3.52 -2.03 -0.02", "Te -1.69 -2.96 1.76", "Te -1.75 -3.06 -1.80", "Te -3.40 0.02 1.76", "Te -3.52 0.02 -1.80", "Mo 0.00 -1.82 -0.10", "Te 1.69 -2.96 1.76", "Te 1.74 -3.06 -1.80"], "landing_from_above": ["Zr 1.27 -0.19 2.10", "Mo -1.80 1.04 -0.24", "O -0.31 0.20 0.86", "Te -0.20 0.02 -2.25", "Te -1.78 2.99 1.67", "Te -1.81 3.15 -1.93", "Mo 3.74 -2.07 0.17", "Mo 1.27 1.05 -0.25", "Te 4.01 -0.12 2.23", "Te 3.46 0.02 -1.55", "Mo 0.00 4.05 -0.08", "Te 1.66 2.86 1.77", "Te 1.81 3.12 -1.91", "Mo 5.40 1.04 0.12", "Mo 3.53 3.99 0.06", "Te 5.33 3.07 1.88", "Te 5.30 3.01 -1.73", "Mo -3.54 -2.02 -0.09", "Te -1.74 -2.96 1.72", "Te -1.72 -3.12 -1.78", "Te -3.48 0.04 1.67", "Te -3.65 0.01 -1.93", "Mo -0.13 -1.65 -0.08", "Te 1.67 -2.98 1.76", "Te 1.79 -2.97 -1.61"], "landing_from_below": ["Zr 1.98 1.13 -3.66", "Mo -1.64 0.90 -0.12", "O -0.07 -0.04 0.80", "Te -0.17 -0.09 -2.31", "Te -1.72 2.92 1.75", "Te -1.80 3.03 -1.82", "Mo 3.51 -2.09 -0.03", "Mo 1.47 0.84 -0.19", "Te 3.41 0.06 1.66", "Te 3.63 0.01 -1.72", "Mo -0.05 4.08 -0.03", "Te 1.75 2.91 1.66", "Te 1.82 3.11 -1.72", "Mo 5.42 1.11 0.03", "Mo 3.66 4.12 0.03", "Te 5.34 3.08 1.88", "Te 5.38 3.11 -1.79", "Mo -3.53 -2.04 -0.02", "Te -1.70 -2.98 1.76", "Te -1.79 -3.11 -1.81", "Te -3.42 0.01 1.76", "Te -3.58 0.01 -1.80", "Mo -0.05 -1.87 -0.13", "Te 1.67 -2.94 1.75", "Te 1.72 -3.07 -1.82"], "deepest_minimum": ["Zr 1.19 0.67 -0.09", "Mo -1.82 0.84 -0.13", "O -0.35 -0.20 0.91", "Te -0.26 -0.15 -2.30", "Te -1.79 2.87 1.74", "Te -1.83 2.99 -1.82", "Mo 3.49 -2.14 0.00", "Mo 3.49 2.02 0.05", "Te 3.58 -0.09 1.80", "Te 3.61 -0.06 -1.77", "Mo -0.11 4.07 0.00", "Te 1.71 3.13 1.80", "Te 1.75 3.15 -1.77", "Mo 5.67 0.77 0.05", "Mo 3.50 4.52 0.06", "Te 5.31 3.07 1.83", "Te 5.30 3.07 -1.71", "Mo -3.56 -2.06 -0.05", "Te -1.80 -3.02 1.77", "Te -1.86 -3.15 -1.87", "Te -3.53 -0.05 1.77", "Te -3.67 -0.03 -1.86", "Mo -0.18 -1.99 -0.13", "Te 1.61 -2.96 1.74", "Te 1.70 -3.06 -1.82"], "top_of_the_path": ["Zr 1.54 0.97 -3.09", "Mo -1.63 0.88 -0.27", "O 0.02 -0.01 0.49", "Te -0.66 -0.45 -2.67", "Te -1.68 2.86 1.68", "Te -1.78 3.06 -1.86", "Mo 3.52 -2.08 -0.07", "Mo 1.61 0.97 -0.26", "Te 3.40 0.05 1.65", "Te 3.76 -0.03 -1.86", "Mo -0.03 4.11 -0.04", "Te 1.76 2.96 1.67", "Te 1.89 3.31 -1.76", "Mo 5.39 1.13 0.06", "Mo 3.70 4.17 0.10", "Te 5.34 3.07 1.94", "Te 5.39 3.13 -1.74", "Mo -3.55 -2.06 -0.03", "Te -1.68 -2.97 1.71", "Te -1.85 -3.24 -1.80", "Te -3.36 0.03 1.69", "Te -3.69 0.00 -1.82", "Mo -0.07 -1.90 -0.24", "Te 1.65 -2.89 1.70", "Te 1.74 -3.11 -1.85"]}, "run_times": ["relaxation with r²SCAN+rVV10 in our DFT code (3 atoms): 9 s on 8 vCPUs (AMD EPYC).", "starting structures, relaxed by the learned potential PET-MAD-S 1.6 (63 atoms): 37 s on 4 vCPUs (AMD EPYC).", "r²SCAN+rVV10 relaxations in our DFT code, with searches for lower electronic states, 14 runs (63 to 64 atoms): 151 to 3,583 s each on 16 vCPUs (AMD EPYC, AMD EPYC 9755, Intel Xeon).", "a search for resting places and paths, by the learned potential PET-MAD-S 1.6 (64 atoms): 1,939 s on 8 vCPUs (AMD EPYC).", "r²SCAN+rVV10 climbing elastic band in our DFT code, with a search for lower electronic states at its top, 4 runs (64 atoms): 2,307 to 7,832 s each on 16 vCPUs (AMD EPYC, AMD EPYC 9755, Intel Xeon 6975P-C).", "single points in our DFT code, with searches for lower electronic states, by r²SCAN+rVV10, rev-vdW-DF2, RPBE, 6 runs (1 to 64 atoms): 183 to 2,665 s each on 16 vCPUs (AMD EPYC, AMD EPYC 9755, Intel Xeon 6975P-C).", "HSE06+rVV10 single point in our DFT code, started from r²SCAN+rVV10's, with searches for lower electronic states, 4 runs (64 atoms): 87 to 168 s each on one H100.", "single points in our DFT code, with searches for lower electronic states, by r²SCAN+rVV10 (63 atoms): 421 s on 16 vCPUs (AMD EPYC 9755).", "HSE06+rVV10 single point in our DFT code, started from r²SCAN+rVV10's, with searches for lower electronic states, 2 runs (1 to 63 atoms): 20 to 50 s each on one H200.", "r²SCAN+rVV10 single points of the free atom in our DFT code, from 2 starts of its spin, with searches for lower electronic states (1 atoms): 683 s on 8 vCPUs (Intel Xeon).", "rev-vdW-DF2 single points of the free atom in our DFT code, from 2 starts of its spin, with searches for lower electronic states (1 atoms): 201 s on 8 vCPUs (AMD EPYC).", "RPBE single points of the free atom in our DFT code, from 2 starts of its spin, with searches for lower electronic states (1 atoms): 250 s on 8 vCPUs (Intel Xeon).", "HSE06+rVV10 single points of the free atom in our DFT code, from 2 starts of its spin, with searches for lower electronic states (1 atoms): 509 s on 8 vCPUs (AMD EPYC).", "r²SCAN+rVV10 relaxation of the solid metal in our DFT code (2 atoms): 24 s on 8 vCPUs (AMD EPYC)."]}